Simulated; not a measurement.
{"formula": "Ir6Sn5B2", "space_group": "P-62m", "property": "vacancy", "of": {"defect": "B vacancy", "site": ["B", "1b", 0, 0, 0.5], "charge": 0}, "method": {"name": "r²SCAN supercell, relaxed in a fixed cell", "program": "dft", "known_error": "In 25 pure metals the vacancy's energy was 0.3 eV from the measured one on average and up to 1.1 eV off; no alloy or metallic compound was checked, and of magnetic compounds only two oxides, whose O vacancies were 0.3 and 0.9 eV too high."}, "notes": ["It is in a supercell of 78 atoms that repeats every 11.2 Å.", "In the compound the chemical potential of B is at most its element's, and wherever it is lower, the vacancy costs less by as much.", "An element's sites are numbered in the order in which the structure lists them.", "The values leave out spin–orbit coupling."], "structure": {"cell": {"a": 6.645, "c": 5.611}, "sites": [["Ir", "6i", 0.2536, 0, 0.2456], ["Sn", "2c", "1/3", "2/3", 0], ["Sn", "3g", 0.597, 0, 0.5], ["B", "1a", 0, 0, 0], ["B", "1b", 0, 0, 0.5]], "relaxed_in": "r²SCAN", "starting_structure": "a measured one from the Crystallography Open Database"}, "values": {"formation_energy_with_its_atom_put_in_its_element_eV": 0.17, "the_same_with_no_atom_moved_eV": 0.54, "element_as": "α-rhombohedral B (space group R-3m)", "change_of_net_moment_muB": 0.0}, "ground_state": {"method": "r²SCAN", "program": "dft", "energy_above_hull_meV_per_atom": 0, "magnetic_order": "none"}, "notes_on_the_results": {"notes": ["Of the sites that DFT relaxed, the cheapest is B2. The energy with no atom moved is rough, since it adds the gain by relaxing as found on the relaxation's coarser k-points.", "Relaxing moves the nearest atoms: 6 Ir by 0.05 Å outwards.", "The final run's finer k-points raised the vacancy's energy by 0.11 eV, which is included. A learned potential (PET-OMat) gave DFT its first guesses, and found no other low minimum by pushing the atoms around this vacancy. Also relaxed: B1, 1.47 eV higher (its largest move is B's 0.14 Å). That comparison is only on the relaxation's coarser k-points."]}, "run_times": {"this_property": ["The learned potential PET-OMat, relaxations of a supercell with a vacancy (77 atoms, 2 defect positions): 42 s on 16 vCPUs (AMD EPYC).", "r²SCAN relaxation in a fixed cell, 3 runs (3×3×3 k-mesh): from 54 s (78 atoms, 4 steps) to 61 s (77 atoms, 5 steps) on 16 vCPUs (AMD EPYC), summing to 2.9 min.", "r²SCAN single point, 7 runs (77 atoms): from 37 s (3×3×3 k-mesh) to 2.2 min (5×5×5 k-mesh) on 16 vCPUs (AMD EPYC), summing to 9.5 min.", "r²SCAN single point, 2 runs (13 atoms): 17 s (162 k-points) and 39 s (750 k-points) on 4 vCPUs (AMD EPYC).", "Together these used 3.6 vCPU-hours.", "Its runs, timed or not, include those on the perfect crystal, but not any shared ones behind its element's energy."]}}